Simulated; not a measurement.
{"formula": "CaVSi4O10", "space_group": "P4/ncc", "property": "effective masses", "method": {"name": "r²SCAN+U without spin–orbit coupling or phonons, as the bare bands' conductivity masses, averaged over each edge's carriers at 300 K", "program": "The DFT code and BoltzTraP2 26.3.1"}, "notes": ["A carrier's mass is the harmonic mean over directions.", "The distance to the next band is the least at one k-point, among the states within 0.1 eV of the edge.", "The masses are averaged over magnetic domains.", "The moments are held in their order, which a real crystal may have lost at 300 K. Another order, even of nearly the same energy, can halve or double a heavy mass.", "Values are capped at 50 mₑ. A heavier mass is only rough, and the interpolation's noise can make it far too light.", "These masses can depend strongly on the U, and with the same U two codes differed by a quarter in one of our tests. Real carriers in such a crystal may hop as small polarons, which are left out.", "The remaining notes are on the crystal's structure and ground state.", "In our tests on oxides, the gap in r²SCAN with a U missed measured ones by 0.5 eV on average, and was about as often too wide as too narrow.", "r²SCAN+U can choose the wrong magnetic order, or give one to a crystal that really has none."], "caution": "Some of these results are doubtful; see the notes after them.", "structure": {"origin_choice": 2, "cell": {"a": 7.425, "c": 15.172}, "sites": [["Ca", "4b", 0.75, 0.25, 0], ["V", "4c", 0.25, 0.25, 0.0744], ["Si", "16g", 0.0019, 0.0804, 0.3522], ["O", "8f", 0.5448, 0.4552, 0.25], ["O", "16g", 0.0021, 0.2029, 0.8721], ["O", "16g", 0.0029, 0.645, 0.4182]], "relaxed_in": "r²SCAN+U (U = 1 eV on V)", "starting_structure": "a calculated one from the Materials Project"}, "values": {"electron_mass_mₑ": "over 50", "electron_masses_by_direction_mₑ": {"in the ab plane": "over 50", "along c": "over 50"}, "electron_density_of_states_mass_mₑ": 22, "effective_density_of_conduction_states_at_300_K_per_cm3": 2.6e+21, "conduction_bottom_at": "M", "distance_to_the_next_conduction_band_of_its_spin_eV": 0.0, "hole_mass_mₑ": "over 50", "hole_masses_by_direction_mₑ": {"in the ab plane": "over 50", "along c": "over 50"}, "hole_density_of_states_mass_mₑ": 22, "effective_density_of_valence_states_at_300_K_per_cm3": 2.6e+21, "valence_top_at": "Γ", "distance_to_the_next_valence_band_of_its_spin_eV": 0.0}, "ground_state": {"method": "r²SCAN+U", "program": "dft", "energy_above_hull_meV_per_atom": 66, "magnetic_order": "antiferromagnetic"}, "notes_on_the_results": {"notes": ["Electrons, whose edge lies at M: 70 mₑ in the ab plane and 9000 along c, with a harmonic mean of 100. Their density-of-states mass, with all bands and valleys, is 22.3 mₑ. Two bands of one spin meet at the edge, to within 5 meV.", "Holes, whose edge lies at Γ: 140 mₑ in the ab plane and 28000 along c, with a harmonic mean of 210. Their density-of-states mass, with all bands and valleys, is 22.2 mₑ. Two bands of one spin meet at the edge, to within 5 meV.", "HSE06 puts the conduction bottom at Γ, so the electrons' masses may differ from these.", "The remaining notes are on the crystal's structure and ground state.", "A distortion to a lower symmetry strains the crystal by up to 0.2% and shifts atoms by up to 0.07 Å, which is averaged out in the structure that is given."], "on_the_method": {"known_error": "We have no test on magnets or on bands as narrow as its electrons' and holes', whose masses depend strongly on the functional and the U, and whose real carriers often hop as small polarons."}}, "run_times": {"this_property": ["r²SCAN+U single point with band energies, 5 runs (64 atoms, 48 k-points, spin-polarised): from 57 s (bands at 18 k-points) to 22 min (bands at 320 k-points) on 16 vCPUs, summing to 46 min.", "BoltzTraP2, band interpolation and Boltzmann transport (64 atoms, 16 bands, 73 irreducible k-points): 4 s on 4 vCPUs (AMD EPYC).", "Together these used 12 vCPU-hours."]}}